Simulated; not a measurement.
{"material": "amorphous As₁₁Se₈₉", "family": "infrared chalcogenide glasses", "design": {"base": "Se", "second": "As", "second_percent": 11, "third": null, "third_percent": 0, "fourth": null, "fourth_percent": 0}, "nominal_atomic_percent": {"As": 11.0, "Se": 89.0}, "method": "One cell of this glass, which learned potentials quenched from the melt and DFT then relaxed. One cell's values scatter about the glass's. The melts were cooled under a load, which was chosen to bring six trial glasses near their measured densities. So fast a quench leaves more disorder than a real glass has, and the composition may really crystallise or unmix. VASP then calculated the cells in r²SCAN+rVV10 at one k-point, without spin. A cell counts as relaxed if no force is over 0.15 eV/Å. A learned potential proposes how the ions follow a strain or a field, and directions in which it slides are pinned. That can leave one cell's modulus a fifth too high. The moduli are Voigt's averages, an upper bound. Neighbours are counted within 0.4 Å of the sum of their covalent radii but not across four-membered rings, and their means are over the atoms. The mean bond length averages each kind of bond's median. The formation energy is from the elements' crystals and molecules, whose runs had their own cutoff and k-meshes, with no correction. The electrons' responses are plain r²SCAN's. The spectrum is of independent electrons on a finer mesh, with the empty bands raised by HSE06's shift. Tauc's line is fitted where α is 100,000 to 400,000 per cm. The index is at 1550 nm, from that spectrum alone. The index leaves out the defects' absorption, below the Tauc gap or under 0.25 eV in r²SCAN. A nearly gapless cell's index can be a fifth from the others'.", "check_against_measurements": {"summary": "Against measurements on chalcogenide films and glasses, this method's mean error, and its root-mean-square error in a change, were: density 3% low and 4% (32 cases, and 1 with no value); Young's modulus 14% low and 20% (32 cases); index 7% high and 11% (18 cases); dielectric constant κ 4% high and 24% (8 cases, and 2 with no value); Tauc gap 22% low and 29% (27 cases). Over amorphous materials of all sorts, they were 1% high and 2% for 50 bond lengths, and 1% high and 13% for 53 coordination numbers. Between like materials the Tauc gap did no better than predicting no change. There were too few cases to judge dielectric constant κ. No formation energy or thermal conductivity was compared.", "properties": {"density": {"bar": "met", "least_change_taken_as_resolved": "10%"}, "Young's modulus": {"bar": "missed, with an error in a change of 20%, against a bar of 13% and 44% for predicting no change", "least_change_taken_as_resolved": "22%"}, "refractive index": {"bar": "missed, with an error in a change of 11%, against a bar of 3.5% and 22% for predicting no change", "least_change_taken_as_resolved": "13%"}, "mean bond length": {"bar": "missed, with an error in a change of 2.7% among films, against a bar of 2% and 22% for predicting no change", "least_change_taken_as_resolved": "4%"}, "mean coordination number": {"bar": "missed, with an error in a change of 13% (15% among films), against a bar of 10% and 69% for predicting no change", "least_change_taken_as_resolved": "17%"}}, "failed": {"Tauc gap, between like materials": "an error in a change of 29%, against a bar of 9% and 24% for predicting no change"}}, "atoms_in_the_cell": {"As": 10, "Se": 87}, "density_g_per_cm3": 4.241, "youngs_modulus_gpa": 12.174, "mean_coordination": 2.103, "mean_bond_length_angstrom": 2.382, "formation_energy_ev_per_atom": 0.065, "bulk_modulus_gpa": 10.166, "shear_modulus_gpa": 4.681, "failures": [], "structure_from_the_learned_potential": {"cubic_cell_side_angstrom": 14.343, "positions_angstrom": {"As": [[7.544, 8.411, 6.606], [9.419, 0.277, 5.898], [12.591, 13.522, 2.587], [5.038, 9.439, 3.933], [2.004, 2.157, 12.206], [2.026, 6.345, 12.856], [4.58, 12.49, 1.323], [0.374, 3.153, 9.368], [7.012, 10.654, 13.899], [4.175, 12.309, 8.799]], "Se": [[10.505, 0.645, 11.038], [11.043, 1.013, 2.167], [13.727, 3.556, 2.386], [3.414, 1.343, 7.985], [9.895, 14.338, 0.405], [6.182, 1.172, 2.213], [6.758, 13.175, 2.159], [10.853, 8.237, 8.187], [5.154, 12.066, 13.349], [12.007, 3.701, 5.783], [5.23, 1.924, 11.216], [10.589, 10.844, 13.025], [0.352, 4.714, 13.472], [8.613, 5.235, 5.177], [2.443, 8.858, 6.421], [8.731, 7.232, 8.375], [6.309, 9.405, 8.381], [9.851, 8.953, 14.172], [9.335, 10.008, 6.175], [7.225, 3.369, 5.565], [9.783, 11.346, 2.742], [3.293, 4.711, 6.543], [14.253, 8.71, 3.714], [10.825, 9.463, 10.218], [0.445, 10.462, 12.875], [4.97, 10.83, 7.058], [5.711, 5.485, 9.216], [3.305, 10.714, 10.389], [12.987, 10.658, 6.561], [6.263, 12.773, 9.918], [0.417, 0.154, 2.118], [8.223, 3.966, 0.13], [6.65, 0.286, 8.533], [0.583, 12.923, 10.254], [4.87, 1.395, 0.326], [3.877, 5.025, 13.674], [4.335, 13.612, 5.389], [12.708, 5.444, 1.446], [6.621, 7.725, 3.219], [9.003, 5.096, 10.812], [9.59, 3.671, 12.586], [10.441, 5.251, 6.644], [10.722, 5.348, 2.777], [12.291, 9.111, 4.923], [1.208, 10.72, 9.387], [2.846, 3.651, 2.327], [3.432, 0.379, 11.278], [2.152, 12.841, 5.779], [8.55, 12.088, 12.695], [8.116, 11.06, 4.406], [1.097, 1.682, 7.6], [2.383, 11.571, 3.745], [7.403, 3.865, 9.52], [13.05, 13.235, 8.924], [11.62, 12.528, 5.969], [1.806, 12.126, 13.843], [8.521, 1.858, 4.299], [12.977, 14.1, 4.887], [14.256, 1.516, 11.209], [4.099, 1.584, 5.762], [1.829, 5.739, 8.049], [0.394, 10.852, 2.844], [12.637, 8.516, 11.333], [7.452, 13.46, 6.583], [11.514, 0.734, 13.12], [3.248, 7.906, 4.341], [11.699, 6.636, 12.434], [11.997, 2.165, 7.571], [5.378, 5.786, 6.876], [9.742, 1.588, 7.874], [14.271, 8.775, 0.079], [0.7, 7.354, 6.731], [13.135, 4.932, 11.725], [4.951, 8.054, 11.855], [2.421, 3.807, 10.459], [5.319, 6.508, 1.71], [4.864, 4.476, 3.002], [5.649, 5.823, 12.289], [6.879, 9.362, 11.832], [1.944, 7.684, 0.526], [0.535, 14.093, 14.157], [1.042, 4.227, 3.876], [4.555, 10.077, 1.632], [9.086, 5.892, 1.209], [10.688, 9.331, 2.04], [11.089, 12.85, 10.192], [6.6, 1.296, 12.993]]}}, "structure_relaxed_by_dft": {"cubic_cell_side_angstrom": 14.396, "positions_angstrom": {"As": [[7.636, 8.445, 6.584], [9.395, 0.156, 5.989], [12.703, 13.662, 2.642], [5.083, 9.711, 3.839], [2.078, 2.137, 12.257], [1.993, 6.363, 12.782], [4.459, 12.559, 1.238], [0.335, 2.96, 9.439], [7.045, 10.769, 13.991], [4.127, 12.244, 8.85]], "Se": [[10.499, 0.604, 11.13], [11.209, 1.121, 2.153], [13.846, 3.765, 2.418], [3.446, 1.278, 8.046], [9.984, 14.357, 0.529], [5.96, 1.139, 2.329], [6.594, 13.204, 2.213], [10.921, 8.098, 8.166], [5.198, 12.167, 13.352], [12.003, 3.564, 5.754], [5.218, 1.909, 11.324], [10.597, 10.947, 12.984], [0.326, 4.757, 13.473], [8.647, 5.125, 5.101], [2.494, 8.906, 6.538], [8.761, 7.2, 8.365], [6.409, 9.407, 8.378], [9.926, 9.139, 14.281], [9.462, 10.013, 6.207], [7.242, 3.292, 5.597], [9.825, 11.528, 2.795], [3.436, 4.66, 6.426], [0.054, 8.715, 3.661], [10.94, 9.467, 10.114], [0.158, 10.678, 12.987], [4.975, 10.777, 7.096], [5.703, 5.336, 9.221], [3.193, 10.691, 10.46], [13.14, 10.631, 6.559], [6.2, 12.713, 10.017], [0.525, 0.181, 2.271], [8.223, 4.053, 0.145], [6.65, 0.174, 8.657], [0.482, 12.865, 10.402], [4.724, 1.459, 0.402], [3.876, 5.18, 13.762], [4.342, 13.616, 5.447], [12.702, 5.494, 1.281], [6.74, 8.053, 3.103], [9.102, 4.973, 10.788], [9.608, 3.672, 12.683], [10.476, 5.172, 6.567], [10.767, 5.423, 2.722], [12.498, 9.044, 4.928], [1.099, 10.698, 9.44], [2.914, 3.94, 2.39], [3.442, 0.337, 11.321], [2.243, 12.697, 5.892], [8.568, 12.264, 12.84], [8.198, 11.074, 4.469], [1.106, 1.393, 7.744], [2.39, 11.555, 3.771], [7.465, 3.759, 9.556], [13.087, 13.361, 9.009], [11.735, 12.451, 5.988], [1.69, 12.239, 13.883], [8.401, 1.658, 4.352], [13.054, 14.114, 4.983], [14.325, 1.468, 11.377], [4.066, 1.566, 5.792], [1.91, 5.624, 7.913], [0.409, 10.87, 2.792], [12.72, 8.564, 11.282], [7.43, 13.389, 6.735], [11.566, 0.581, 13.194], [3.648, 7.949, 4.642], [11.762, 6.7, 12.438], [11.942, 2.132, 7.637], [5.439, 5.838, 6.926], [9.685, 1.602, 7.867], [14.253, 8.856, 0.065], [0.798, 7.296, 6.641], [13.16, 4.989, 11.713], [5.078, 8.112, 11.802], [2.369, 3.743, 10.431], [5.463, 6.784, 1.609], [4.961, 4.809, 2.953], [5.581, 5.84, 12.256], [7.014, 9.392, 11.944], [1.936, 7.822, 0.329], [0.568, 14.262, 14.349], [1.066, 4.679, 3.821], [4.384, 10.153, 1.541], [9.059, 5.987, 1.25], [10.864, 9.599, 2.039], [11.069, 12.906, 10.164], [6.517, 1.391, 13.197]]}}, "run_times": ["melt and quench on a learned NEP in LAMMPS, and an anneal on PET-MAD-S 1.6, 6 runs (97 to 104 atoms): 921 to 1,089 s each on 4 vCPUs (AMD EPYC).", "r²SCAN+rVV10 relaxation in VASP, 6 runs (97 to 104 atoms): 697 to 2,549 s each on 16 vCPUs (AMD EPYC).", "r²SCAN response to a field in VASP, with no result, 2 runs: 76 to 107 s each on 16 vCPUs (AMD EPYC, Intel Xeon).", "r²SCAN+rVV10 elastic constants in VASP, 3 runs (97 to 104 atoms): 1,055 to 1,235 s each on 16 vCPUs (AMD EPYC, Intel Xeon).", "HSE06 levels in VASP, 4 runs (97 to 104 atoms): 191 to 1,190 s each on 16 vCPUs (AMD EPYC, Intel Xeon).", "r²SCAN optical spectrum in VASP, 4 runs (97 to 104 atoms): 484 to 538 s each on 16 vCPUs (AMD EPYC, Intel Xeon).", "r²SCAN response to a field in VASP, 2 runs (98 to 103 atoms): 2,765 to 3,218 s each on 16 vCPUs (AMD EPYC, Intel Xeon).", "r²SCAN+rVV10 force constants in VASP, with no result: 251 s on 16 vCPUs (AMD EPYC).", "r²SCAN+rVV10 elastic constants in VASP, with no result, 3 runs: 222 to 980 s each on 16 vCPUs (AMD EPYC, Intel Xeon).", "r²SCAN+rVV10 force constants in VASP (103 atoms): 735 s on 16 vCPUs (AMD EPYC)."]}